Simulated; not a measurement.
{"material": "amorphous SiO₂/largely crystalline HfO₂ with an oxide layer of 50% In and 50% Na", "family": "dipole layers between amorphous silica and largely crystalline hafnia", "design": {"dopant": "Na", "codopant": "In", "share": 50}, "added_cations_1e14_per_cm2": {"In": 3.63, "Na": 3.63}, "method": "Learned potentials made this structure. NEP89 quenched the two films, and PET-MAD relaxed them, and then, with every mass set to 25 u, melted the middle of the stack at 5000 K, held it at 3200 K for 4.5 ps, cooled it to 1400 K in 9 ps and then to 100 K, and relaxed it. r²SCAN at 500 eV (PAW, Γ point, dipole correction) then relaxed it for up to 12 steps, towards 0.12 eV/Å. Atoms tagged 0 stayed where the potentials put them, and those tagged 2 moved as one body. The undoped stacks' and crystalline oxides' values were calculated beforehand in the DFT code, with the same PAW files. A threshold shift is the vacuum step of a blank, which is the same stack with a layer of HfO₂, less this stack's.", "check_against_measurements": "This method missed its check: for six elements, differences between mean shifts were 0.32 V off, where 0.25 was allowed and predicting no change gives 0.44. That supports a large change's direction, and not its size. The other quantities are unchecked. No measured shift was compared for In. No measured shift was compared for Na.", "limits": "There is no silicon channel, gate metal or fixed charge, and the layer was put at the interface by hand. The potentials have no explicit long-range electrostatics. PET-MAD's energies favour large dipoles more than r²SCAN's do, so it probably exaggerates differences between layers. The slab's free faces can set its gap. The melt's height is fixed by an assumed volume for each oxide, which the added thickness mostly repeats.", "note": "This is one small glass. Its step scatters from glass to glass by 0.6 to 1.2 V, depending on the layer, so only the mean of many is a prediction. A state's shares are as the DFT code divides it among the atoms, and another division would give other shares.", "zero_of_the_shifts": "The blank only adds HfO₂ to HfO₂, which should shift nothing, yet its vacuum step lies 0.26 ± 0.05 V from that of the stack with no layer, for an unknown cause. So the zero of these shifts is unsure by about that much, and those from the blank were mostly more negative than the measured ones.", "threshold_shift_of_all_cells_V": {"mean": -0.918, "standard_error": 0.085, "cells": 128, "mean_from_the_stack_with_no_layer": -0.653}, "r2SCAN": {"vacuum_step_hafnia_less_silica_eV": -0.677, "slab_gap_eV": 3.116, "highest_filled_state_shares": {"Si": 0.05, "O": 0.94, "Hf": 0.0, "In": 0.0, "Na": 0.01}, "lowest_empty_state_shares": {"Si": 0.03, "O": 0.56, "Hf": 0.07, "In": 0.32, "Na": 0.01}, "threshold_shift_V": 0.056, "largest_force_left_eV_per_angstrom": 0.089, "dopants": {"In": {"effective_coordination_number": 4.76, "oxygen_bond_angstrom": 2.147, "share_of_its_oxygens_on_Si": 0.6, "share_of_its_oxygens_on_Hf": 0.67}, "Na": {"effective_coordination_number": 4.54, "oxygen_bond_angstrom": 2.359, "share_of_its_oxygens_on_Si": 1.0, "share_of_its_oxygens_on_Hf": 0.16}}, "Si_O_Si_bridges": 39, "oxygens_on_one_Si": 18, "O_O_bonds": 0}, "structure_from_the_learned_potentials": {"cell_angstrom": [10.5, 10.5, 29.0], "elements": "Si O O Si Si O O O O Si O O O Si O Si O Si O O O O Si O Si Si Si Si O O Si O O O Si Si Si Si O O O O Si O O O Si O O O O O O O O Si O O O O O O O O O Si O Si O Si O Si O O O Hf O O Hf O Hf Hf Hf O O Hf Hf O Hf O O O Hf O Hf O O O O O Hf Hf O O Hf O Hf O O O O O O Hf Hf O O Hf O O O O O Hf O Hf O O O Hf O Hf O O O Hf Hf O O Hf O O O O O In O O Na O O In In In O Na O O Na Na", "tags": "0111101011101010110111000111001100110100100001010011111111011110001000012122112121212112222112111121222122111121111221221211222222122112121121211111111111111111", "positions_angstrom": [[6.169, 8.598, 8.641], [0.378, 7.594, 14.228], [9.89, 3.157, 9.833], [8.692, 10.19, 11.142], [9.074, 2.024, 13.215], [3.147, 6.063, 6.882], [3.005, 5.497, 11.19], [7.966, 6.501, 6.139], [5.498, 8.043, 10.022], [6.469, 7.359, 14.13], [2.021, 1.179, 14.396], [3.481, 0.656, 8.302], [9.414, 0.637, 12.335], [1.668, 5.991, 7.572], [5.928, 7.688, 12.606], [1.436, 3.488, 6.273], [9.911, 5.79, 15.928], [0.451, 7.026, 15.835], [7.749, 8.847, 8.833], [4.204, 10.136, 13.979], [5.014, 1.198, 10.319], [1.278, 7.47, 11.582], [9.06, 3.06, 6.619], [9.16, 4.525, 7.263], [2.323, 1.757, 8.49], [0.068, 3.606, 11.243], [4.371, 4.941, 11.845], [1.653, 6.191, 10.646], [2.502, 4.258, 5.26], [5.231, 5.897, 5.482], [8.703, 7.814, 9.637], [9.34, 3.45, 12.371], [0.892, 1.212, 9.011], [1.892, 6.64, 9.052], [6.252, 7.103, 11.13], [2.833, 0.237, 13.429], [6.396, 6.218, 6.626], [1.587, 7.92, 13.125], [6.425, 4.864, 7.563], [9.197, 1.808, 7.652], [7.505, 2.11, 13.702], [5.918, 7.503, 7.482], [6.14, 3.351, 6.986], [2.119, 2.193, 6.937], [5.834, 2.175, 8.056], [2.936, 2.667, 9.689], [3.899, 4.96, 5.91], [1.765, 9.535, 13.016], [10.445, 3.09, 5.678], [4.702, 3.563, 6.237], [2.887, 7.153, 13.584], [3.176, 0.926, 11.963], [0.376, 5.214, 10.977], [1.282, 2.777, 11.779], [5.618, 5.606, 11.057], [3.78, 2.084, 10.973], [4.43, 3.324, 11.727], [8.932, 0.689, 9.886], [7.493, 2.953, 6.104], [4.607, 5.121, 13.433], [7.832, 6.914, 10.724], [9.612, 8.834, 10.573], [2.005, 6.719, 16.131], [9.209, 6.753, 8.47], [0.376, 6.528, 6.652], [5.028, 0.92, 8.72], [7.277, 9.72, 11.493], [9.854, 1.72, 9.135], [5.696, 10.062, 8.22], [9.309, 6.097, 7.022], [1.32, 4.409, 7.633], [4.275, 3.575, 16.196], [7.424, 10.135, 21.922], [7.678, 5.009, 18.605], [2.17, 2.399, 23.688], [5.674, 3.771, 22.212], [7.819, 3.591, 15.886], [7.122, 1.024, 19.219], [3.926, 6.354, 23.315], [2.17, 9.041, 19.963], [2.174, 3.769, 22.215], [3.599, 6.013, 15.083], [9.173, 9.021, 22.215], [7.284, 8.284, 18.113], [5.676, 5.209, 23.739], [6.006, 10.071, 18.639], [0.194, 8.428, 19.184], [7.422, 7.609, 21.731], [0.426, 6.356, 23.315], [0.421, 7.608, 21.731], [9.174, 7.65, 23.688], [5.524, 6.349, 19.522], [0.564, 0.696, 15.762], [5.675, 10.459, 23.738], [3.964, 7.489, 19.592], [10.349, 8.156, 16.92], [9.38, 3.516, 20.184], [0.896, 2.058, 17.004], [2.171, 7.649, 23.69], [9.658, 6.551, 19.259], [2.173, 9.02, 22.216], [7.425, 6.356, 23.314], [3.918, 7.608, 21.732], [5.278, 2.524, 15.42], [0.424, 1.106, 23.313], [0.424, 10.133, 21.925], [0.708, 5.294, 19.727], [10.068, 1.997, 14.479], [2.045, 1.56, 19.459], [9.092, 8.882, 20.122], [0.42, 2.357, 21.729], [2.96, 4.072, 15.36], [0.325, 4.173, 18.164], [8.992, 4.476, 17.191], [7.459, 6.931, 19.564], [9.174, 10.459, 23.738], [3.917, 2.357, 21.729], [7.507, 2.92, 19.583], [0.425, 4.885, 21.926], [2.174, 10.458, 23.739], [2.235, 3.978, 20.143], [5.671, 2.4, 23.684], [2.011, 6.676, 19.249], [2.554, 10.375, 18.476], [2.176, 5.208, 23.74], [3.924, 1.106, 23.313], [9.171, 2.4, 23.684], [3.924, 4.884, 21.925], [5.671, 7.65, 23.687], [9.174, 3.771, 22.213], [4.371, 0.769, 18.921], [7.424, 1.107, 23.311], [3.923, 10.133, 21.925], [9.038, 0.21, 16.042], [4.141, 8.793, 17.992], [5.673, 9.021, 22.214], [3.785, 2.687, 19.561], [7.419, 2.36, 21.728], [5.626, 3.471, 20.082], [0.173, 2.137, 18.838], [9.175, 5.209, 23.738], [6.193, 10.343, 16.569], [7.425, 4.886, 21.923], [5.116, 5.001, 16.119], [5.148, 7.513, 15.148], [8.304, 8.853, 16.404], [5.58, 8.844, 20.161], [7.217, 5.92, 14.025], [1.001, 0.4, 11.269], [8.788, 2.503, 17.96], [7.577, 8.418, 14.592], [4.362, 9.406, 15.878], [6.411, 4.091, 14.412], [7.352, 1.519, 15.796], [3.904, 3.18, 17.691], [1.455, 3.256, 13.986], [0.384, 10.385, 18.465], [2.357, 10.09, 16.481], [5.32, 9.991, 12.03], [9.167, 6.132, 12.826]]}, "structure_after_r2SCAN": {"cell_angstrom": [10.5, 10.5, 29.0], "elements": "Si O O Si Si O O O O Si O O O Si O Si O Si O O O O Si O Si Si Si Si O O Si O O O Si Si Si Si O O O O Si O O O Si O O O O O O O O Si O O O O O O O O O Si O Si O Si O Si O O O Hf O O Hf O Hf Hf Hf O O Hf Hf O Hf O O O Hf O Hf O O O O O Hf Hf O O Hf O Hf O O O O O O Hf Hf O O Hf O O O O O Hf O Hf O O O Hf O Hf O O O Hf Hf O O Hf O O O O O In O O Na O O In In In O Na O O Na Na", "tags": "0111101011101010110111000111001100110100100001010011111111011110001000012122112121212112222112111121222122111121111221221211222222122112121121211111111111111111", "positions_angstrom": [[6.169, 8.598, 8.641], [0.553, 7.574, 14.228], [9.944, 3.158, 9.834], [8.774, 10.176, 11.135], [9.238, 1.981, 13.195], [3.147, 6.063, 6.882], [3.079, 5.504, 11.174], [7.966, 6.501, 6.139], [5.535, 8.051, 10.039], [6.652, 7.316, 14.074], [2.269, 1.22, 14.397], [3.481, 0.656, 8.302], [9.559, 0.606, 12.29], [1.668, 5.991, 7.572], [6.026, 7.661, 12.592], [1.436, 3.488, 6.273], [10.133, 5.757, 15.899], [0.665, 6.998, 15.819], [7.749, 8.847, 8.833], [4.387, 10.117, 13.909], [5.041, 1.204, 10.307], [1.387, 7.485, 11.599], [9.06, 3.06, 6.619], [9.16, 4.525, 7.263], [2.323, 1.757, 8.49], [0.158, 3.606, 11.231], [4.455, 4.938, 11.814], [1.723, 6.2, 10.653], [2.502, 4.258, 5.26], [5.231, 5.897, 5.482], [8.73, 7.829, 9.619], [9.466, 3.419, 12.372], [0.892, 1.212, 9.011], [1.892, 6.64, 9.052], [6.316, 7.083, 11.116], [3.004, 0.235, 13.415], [6.396, 6.218, 6.626], [1.755, 7.923, 13.135], [6.425, 4.864, 7.563], [9.197, 1.808, 7.652], [7.687, 2.054, 13.713], [5.918, 7.503, 7.482], [6.14, 3.351, 6.986], [2.119, 2.193, 6.937], [5.834, 2.175, 8.056], [2.975, 2.681, 9.654], [3.899, 4.96, 5.91], [1.889, 9.548, 13.073], [10.445, 3.09, 5.678], [4.702, 3.563, 6.237], [3.073, 7.17, 13.56], [3.239, 0.905, 11.925], [0.451, 5.223, 10.992], [1.4, 2.789, 11.737], [5.682, 5.594, 10.989], [3.801, 2.096, 10.954], [4.479, 3.324, 11.691], [8.921, 0.695, 9.877], [7.493, 2.953, 6.104], [4.744, 5.115, 13.386], [7.891, 6.921, 10.711], [9.68, 8.838, 10.516], [2.217, 6.694, 16.105], [9.209, 6.753, 8.47], [0.376, 6.528, 6.652], [5.028, 0.92, 8.72], [7.38, 9.696, 11.538], [9.854, 1.72, 9.135], [5.696, 10.062, 8.22], [9.309, 6.097, 7.022], [1.32, 4.409, 7.633], [4.479, 3.558, 16.144], [7.71, 10.072, 21.861], [7.934, 4.948, 18.584], [2.456, 2.337, 23.627], [5.96, 3.708, 22.152], [8.059, 3.595, 15.854], [7.37, 0.98, 19.144], [4.212, 6.292, 23.254], [2.475, 8.996, 19.918], [2.46, 3.707, 22.154], [3.806, 5.998, 15.046], [9.459, 8.958, 22.154], [7.532, 8.227, 18.045], [5.963, 5.146, 23.678], [6.259, 10.028, 18.566], [0.48, 8.337, 19.141], [7.709, 7.546, 21.67], [0.712, 6.293, 23.254], [0.707, 7.545, 21.67], [9.46, 7.588, 23.627], [5.802, 6.334, 19.47], [0.798, 0.616, 15.695], [5.962, 10.396, 23.677], [4.239, 7.452, 19.532], [10.572, 8.123, 16.895], [9.66, 3.438, 20.117], [1.1, 1.969, 16.934], [2.457, 7.586, 23.629], [9.927, 6.458, 19.168], [2.459, 8.957, 22.156], [7.712, 6.293, 23.254], [4.205, 7.545, 21.671], [5.491, 2.503, 15.392], [0.71, 1.044, 23.252], [0.71, 10.071, 21.864], [0.986, 5.209, 19.664], [10.271, 1.92, 14.421], [2.305, 1.541, 19.364], [9.348, 8.756, 20.054], [0.706, 2.295, 21.668], [3.157, 4.07, 15.329], [0.592, 4.083, 18.109], [9.252, 4.443, 17.174], [7.752, 6.902, 19.514], [9.46, 10.396, 23.678], [4.204, 2.295, 21.668], [7.767, 2.876, 19.532], [0.712, 4.822, 21.865], [2.461, 10.395, 23.678], [2.532, 3.947, 20.088], [5.957, 2.338, 23.623], [2.236, 6.654, 19.195], [2.81, 10.326, 18.426], [2.463, 5.145, 23.679], [4.21, 1.044, 23.252], [9.457, 2.338, 23.623], [4.21, 4.821, 21.864], [5.958, 7.588, 23.626], [9.46, 3.709, 22.152], [4.627, 0.726, 18.858], [7.711, 1.044, 23.25], [4.209, 10.071, 21.864], [9.281, 0.14, 16.006], [4.402, 8.756, 17.924], [5.96, 8.959, 22.153], [4.062, 2.634, 19.498], [7.706, 2.297, 21.667], [5.897, 3.417, 20.026], [0.417, 2.042, 18.774], [9.461, 5.146, 23.678], [6.45, 10.307, 16.497], [7.711, 4.824, 21.862], [5.327, 4.981, 16.066], [5.371, 7.484, 15.128], [8.514, 8.79, 16.323], [5.849, 8.814, 20.098], [7.368, 5.866, 13.913], [1.1, 0.376, 11.269], [9.021, 2.444, 17.884], [7.824, 8.326, 14.497], [4.6, 9.389, 15.808], [6.623, 4.036, 14.378], [7.64, 1.513, 15.827], [4.131, 3.157, 17.643], [1.596, 3.264, 13.987], [0.653, 10.315, 18.464], [2.577, 10.019, 16.427], [5.386, 9.944, 11.925], [9.324, 6.255, 12.806]]}, "run_times": ["melt and quench of 2 cells with the learned potential PET-MAD, 64 runs (160 atoms): 1,886 to 6,805 s each on 4 vCPUs (AMD EPYC, Intel Xeon).", "r²SCAN relaxation, 128 runs (160 atoms): 115 to 591 s each on 16 vCPUs (AMD EPYC, Intel Xeon).", "HSE06 single point, 4 runs (160 atoms): 429 to 851 s each on 16 vCPUs (AMD EPYC, Intel Xeon)."]}